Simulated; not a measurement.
{"formula": "Ba2Fe2Ti4O13", "space_group": "C2/m", "property": "Bader charges", "method": {"name": "r²SCAN+U (U = 2.5 eV on Fe and 1.4 eV on Ti), with Bader's analysis of the density", "program": "our DFT code", "known_error": "In our tests on over 100 crystals, our DFT code's and VASP's mean charges of an element differed by 0.01 e in the median, and by about 0.3 e at most, in perchlorates, where our DFT code's match a calculation with all the electrons."}, "notes": ["Sites are numbered by element in the order of the structure's list, and are given only where an element's atoms differ by 0.05 e or more.", "A Bader charge is not an oxidation state: in a salt it's usually smaller, and in an alloy it also counts how the atoms share the space.", "Our own script averages the atoms' charges, and gives any maximum of the density on a bond between two like atoms of a non-metal or metalloid to those atoms.", "The remaining notes are on the crystal's structure and ground state.", "In our tests on oxides, the gap in r²SCAN with a U missed measured ones by 0.5 eV on average, and was about as often too wide as too narrow.", "r²SCAN+U can choose the wrong magnetic order, or give one to a crystal that really has none."], "structure": {"cell": {"a": 15.257, "b": 3.893, "c": 9.161, "beta": 98.69}, "sites": [["Ba", "4i", 0.4499, 0, 0.2314], ["Fe", "4i", 0.2408, 0, 0.7673], ["Ti", "4i", 0.1212, 0, 0.0898], ["Ti", "4i", 0.168, 0, 0.4378], ["O", "2a", 0, 0, 0], ["O", "4i", 0.0708, 0, 0.299], ["O", "4i", 0.1286, 0, 0.6148], ["O", "4i", 0.1642, 0, 0.9151], ["O", "4i", 0.2354, 0, 0.2404], ["O", "4i", 0.2992, 0, 0.569], ["O", "4i", 0.3683, 0, 0.8874]], "relaxed_in": "r²SCAN+U (U = 2.5 eV on Fe and 1.4 eV on Ti)", "starting_structure": "a calculated one from the Alexandria database"}, "values": {"mean_charges_e": {"Ba": 1.64, "Fe": 1.91, "Ti": 2.36, "O": -1.27}, "charges_of_unlike_sites_e": {"O1": -1.28, "O2": -1.26, "O3": -1.25, "O4": -1.22, "O5": -1.31, "O6": -1.31, "O7": -1.28}, "mean_basin_volumes_Å3": {"Ba": 23.6, "Fe": 7.6, "Ti": 7.0, "O": 13.6}}, "ground_state": {"method": "r²SCAN+U", "program": "our DFT code", "energy_above_hull_meV_per_atom": 7, "magnetic_order": "antiferromagnetic"}, "run_times": {"this_property": ["Our DFT code, r²SCAN+U single point with Bader charges (42 atoms, 72 k-points, spin-polarised): 92 s on 16 vCPUs (AMD EPYC)."]}}